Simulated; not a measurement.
{"formula": "NaGaAs", "space_group": "C2/m", "property": "spin–orbit splittings at the band edges", "method": {"name": "r²SCAN with spin–orbit coupling", "program": "dft", "known_error": "In our tests on 11 semiconductors with no atom heavier than tellurium, r²SCAN's split-off energies were typically 5% under the measured ones (in Carrier and Wei, arXiv:cond-mat/0403409), while its gaps are usually too narrow, and its spin splittings have had only one test against measurement (Sakano et al., arXiv:1205.3005)."}, "notes": ["The bands, and so the gap, were made self-consistent with spin–orbit coupling, with no atom moved.", "The crystal has an inversion, which with time reversal keeps every level twofold, so no band's spins are split.", "Coordinates of k are in the reciprocal axes of the conventional cell."], "caution": "The crystal's structure or ground state is in some doubt; see the notes after the results.", "structure": {"cell": {"a": 9.753, "b": 4.002, "c": 7.22, "beta": 99.72}, "sites": [["Na", "4i", 0.1258, 0, 0.3418], ["Ga", "4i", 0.383, 0, 0.0494], ["As", "4i", 0.1771, 0, 0.7672]], "relaxed_in": "r²SCAN", "starting_structure": "a guess, made by putting other elements into another crystal's structure, and relaxing or resizing it with learned potentials"}, "values": {"r²SCAN_gap_without_the_coupling_eV": 0.46, "r²SCAN_gap_with_the_coupling_eV": 0.45, "valence_top_at": "near k = (1, 0.08, 0)", "conduction_bottom_at": "near k = (0.56, 0, −0.16)", "valence_spin_splitting_meV": 0, "valence_spin_splitting_coefficient_α_eV_Å": 0, "conduction_spin_splitting_meV": 0, "conduction_spin_splitting_coefficient_α_eV_Å": 0}, "ground_state": {"method": "r²SCAN", "program": "dft", "energy_above_hull_meV_per_atom": 0, "magnetic_order": "none"}, "notes_on_the_results": {"notes": ["Without the coupling, neither edge is a threefold level that lies clear of the other bands, so no split-off energy is given.", "The remaining notes are on the crystal's structure and ground state.", "In r²SCAN, a gap as narrow as this crystal's is often half the real one, or less."]}, "run_times": {"this_property": ["r²SCAN+SOC single point with band energies (6 atoms, 120 k-points, with a search for the band edges over many further k-points): 6 s on 16 vCPUs (AMD EPYC)."]}}